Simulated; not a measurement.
{"formula": "Ba2InTeO6", "space_group": "Fm-3m", "property": "Bader charges", "method": {"name": "r²SCAN, with Bader's analysis of the density", "program": "our DFT code", "known_error": "In our tests on over 100 crystals, our DFT code's and VASP's mean charges of an element differed by 0.01 e in the median, and by about 0.3 e at most, in perchlorates, where our DFT code's match a calculation with all the electrons."}, "notes": ["A Bader charge is not an oxidation state: in a salt it's usually smaller, and in an alloy it also counts how the atoms share the space.", "Our own script averages the atoms' charges, and gives any maximum of the density on a bond between two like atoms of a non-metal or metalloid to those atoms.", "Electrons between the atoms, as in an electride, count as an atom's unless the density has a maximum there.", "The values leave out spin–orbit coupling."], "caution": "The crystal's structure or ground state is in some doubt; see the notes after the results.", "values": {"mean_charges_e": {"Ba": 1.6, "In": 1.89, "Te": 2.88, "O": -1.33}, "mean_basin_volumes_Å3": {"Ba": 22.6, "In": 11.6, "Te": 10.3, "O": 13.6}}, "structure": {"cell": {"a": 8.408}, "sites": [["Ba", "8c", 0.25, 0.25, 0.25], ["In", "4a", 0, 0, 0], ["Te", "4b", 0.5, 0.5, 0.5], ["O", "24e", 0.2587, 0, 0]], "relaxed_in": "r²SCAN", "starting_structure": "a calculated one from the Open Quantum Materials Database"}, "ground_state": {"method": "r²SCAN", "program": "our DFT code", "energy_above_hull_meV_per_atom": 61, "magnetic_order": "none"}, "notes_on_the_results": {"notes": ["The remaining notes are on the crystal's structure and ground state.", "By the formula's charges, its Te has a partly filled s shell, so in the real crystal those ions may split into two valences and open a gap. In our tests BaBiO₃, SrBiO₃ and BiO₂ were metals with one Bi site, but had gaps in lower forms with two."]}, "run_times": {"this_property": ["Our DFT code, r²SCAN single point with Bader charges (10 atoms, 9×9×9 k-mesh): 11 s on 4 vCPUs (AMD EPYC)."]}}